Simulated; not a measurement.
{"title": "Next cycle's ligand exchange, on α-cristobalite SiO₂(101) with 4.9 single silanols per nm²: first ZnMe₂ binds at O–H and loses Me as CH₄; then H₂O replaces the grafted group's Me with OH, releasing CH₄; and in this step ZnEt₂ binds at the grafted group's O–H and loses Et as C₂H₆", "sort": "next cycle's ligand exchange", "process": "Steps of this sort occur in a precursor's half-cycle of atomic layer deposition. These molecules and this surface are one of many combinations that were calculated for comparison, and need not be a working process.", "equation": "Zn–O–H* + ZnEt₂ → Zn–O–ZnEt* + C₂H₆", "notation": "A star marks what is bound to the surface. The atoms before a grafted atom count the surface's hydrogens that its ligands have taken, and it may be bonded to more. Me is methyl and Et is ethyl.", "surface": "α-cristobalite SiO₂(101) with 4.9 single silanols per nm², carrying the product of O–H* + ZnMe₂ → O–ZnMe* + CH₄, and then of O–ZnMe* + H₂O → O–Zn(OH)* + CH₄. As first prepared, its Zn atom was bonded to one O and one OH of the face's own", "molecules": ["ZnMe₂, dimethylzinc", "H₂O, water", "ZnEt₂, diethylzinc (DEZ)", "C₂H₆, ethane"], "series": [{"series": "on α-cristobalite SiO₂(101) with 4.9 single silanols per nm², at a grafted M–OH: ZnEt₂ binds at O–H and loses Et as C₂H₆", "what_changes": "the hydroxide or amide that is grafted beneath", "here": "Zn(OH)"}], "method": {"slab": "The slab was cut from the bulk crystal, with two sheets of tetrahedra. Its lowest layers are held at the bulk's places, and their cut bonds are capped with H. Its top was annealed with the learned potential PET-MAD-S 1.6, and r²SCAN+rVV10 then chose among several forms. The cell has r²SCAN+rVV10's own lattice constants. For this record DFT relaxed all but the 40 held atoms of the slab's 114 (ZnSi₃₂H₁₆O₆₅), in a periodic cell of 12.86 by 12.86 Å at 99° (1.63 nm²) that is 27.5 Å high. Any DFT that went into making the slab beforehand, as for its lattice constants, was done in our DFT code, another plane-wave PAW code.", "dft": "Plane-wave PAW DFT in VASP 6.6.1, with a cutoff of 500 eV, the Γ point alone, Gaussian smearing of 0.01 eV and a dipole correction. Each gas is one molecule in a box, at the same cutoff. The PAW datasets are VASP's C_GW_new, H_GW, O_GW_new, Si and Zn_GW, whose projectors are applied in real space on slabs. Structures were converged on r²SCAN+rVV10's own forces, to 0.03 eV/Å unless a doubt says otherwise, by our optimiser, in which a learned potential only chooses the next point, or for some of this step's minima by a preconditioned L-BFGS on DFT's forces alone. Each energy is then a single point from a fresh start, with its total moment held at a whole number. Where a closed shell on a slab had orbitals that polarise easily, or a narrow gap, a start with opposed moments was tried too, and a triplet if that won, if the gap was narrow or, in r²SCAN+rVV10, if one atom had filled and empty levels close together. A molecule with a small gap was tried at other total moments. Other methods began from r²SCAN+rVV10's moments, and on a slab kept an open shell's total. The lowest state is given, and that search can miss a lower one. The values in HSE06-D3(BJ), rev-vdW-DF2 and RPBE are such single points on r²SCAN+rVV10's structures, and not those methods' own minima or saddles. RPBE has no dispersion term, so can put a state that dispersion binds, as it does a large adsorbed molecule, far too high. Short launches in RPBE start each run, seed its spins, and print the charges of r²SCAN+rVV10's orbitals, which they then hold still. Their energies and forces, of which VASP can warn, aren't used.", "search": "Paths were searched with the potential PET-MAD (PET-MAD-S 1.6, learned from r²SCAN without spin), with D3(BJ) added. From 2 choices of reacting atoms it relaxed 224 poses with the bonds half made, tried to climb from 32 of them to saddles, and drove the bonds from 20 other starts, and found 52 paths, repeats included. A second learned potential made 172 further searches for saddles and relaxed 200 poses of the adsorbed gas. 10 of the lowest paths were then tried in DFT. The record gives one that runs downhill from the gas if there is one, and otherwise the lowest, preferring those without side reactions. Each saddle has a negative curvature in DFT, and was followed down on both sides. A lower path, or another reaction altogether, may exist. Any barrier between the gas and the path's start wasn't searched for in DFT. For the product, DFT also began from a like step's form, with this step's elements put in and relaxed on a learned potential.", "clusters": "A value “on a cluster” is the slab's in HSE06-D3(BJ), plus the named method's less HSE06-D3(BJ)'s on C4H20O4Si2Zn2, which is cut from each structure around the reacting atoms, with H on its 7 cut bonds. A gas is its own cluster. Those runs are PySCF's, all-electron and scalar-relativistic (X2C), with density fitting and no counterpoise correction. The functionals are in x2c-TZVPPall with added diffuse functions, and the VV10 and rVV10 terms are evaluated on densities that were converged without them. Whatever the cluster leaves out, such as most of a molecule's binding by dispersion, stays the hybrid's. As a test of the cut, the change from r²SCAN+rVV10 to HSE06-D3(BJ) in the barrier differs by 0.07 eV between cluster and slab, or 7% of that value. In six other cases, ωB97M-V's values on a cluster lay a mean 0.07 eV (6%) from its values on the whole slab in our DFT code, mostly binding more, and 0.19 eV (25%) for one adsorption.", "zero_point_terms": "They are harmonic, from the vibrations of 18 atoms at and around the reacting bonds, with all the others held. Each is for r²SCAN+rVV10's own states, and needn't suit a method whose value is between others. DFT's are from central differences of 0.03 Å, which soften the turning of an X–H, so that a free H₂'s or HF's reads up to about 200i cm⁻¹. "}, "known_errors": ["This sort of step missed our check against measurements. Against 4 measured apparent activation energies, of silanes with silica's OH and of water with Al–CH₃, with zero-point terms added, r²SCAN+rVV10 was off by 0.27 eV on average (31% of their mean size), and too low in 2. On the same structures the error was 0.26 eV (30%) in HSE06-D3(BJ), 0.28 eV (33%) in rev-vdW-DF2, 0.48 eV (56%) in RPBE. Of 5 differences over 0.3 eV between those cases, r²SCAN+rVV10 had the right sign in 3, and was off by 0.45 eV (55%) on average. One reference was measured in supercritical CO₂, and one is our slope through two measured rates. No barrier of a metal precursor, or on a nitride, was checked. As a rough test of energies, one molecule's ligand exchanges in r²SCAN+rVV10 released this share of a whole cycle's measured heat, which includes the film's condensation: 72% for Al₂O₃. These checks, and any counts of repeated searches, are from calculations in our DFT code, another code. On our DFT code's structures for 81 cases, VASP's barriers and energies differed from that code's by a mean 0.016 eV in r²SCAN+rVV10 (1.4% of their mean size), by 0.009 eV or less in HSE06-D3(BJ) and RPBE (under 1%), and by 0.031 eV in rev-vdW-DF2 (3%). In the 38 quickest of 64 cases that were repeated whole, r²SCAN+rVV10's values differed by a median 0.013 eV (1%). But three of those searches ended with another path or site, and had values up to fourfold, or 1.5 eV, apart.", "In 97 random steps of this kind, searched with one potential, a second search with twice the tries found a path more than 0.1 eV lower, or one with no barrier, in 16, where barriers averaged 0.9 eV. Three slower ones hadn't ended, and neither search can find a mechanism that wasn't among its routes.", "In our DFT code, a finer k-mesh moved barriers and reaction energies by under 0.01 eV on average (under 1%), and by 0.17 eV at most.", "Energies are electronic ones, extrapolated to no smearing, with no zero-point, thermal or entropy terms and no spin–orbit coupling. They hold for this slab and coverage, and the slab's size wasn't varied for this case."], "doubts": ["Some of these results are doubtful; see the notes after them."], "reacting_bonds": {"site_and_mechanism": "at an OH bonded to one Zn, with that group's own hydrogen", "bonds_to_form": ["H114–C117", "Zn115–O113"], "bonds_to_break": ["O113–H114", "Zn115–C117"]}, "outcome": "One saddle was found on the path.", "values": [{"quantity": "barrier", "definition": "The energy of the saddle less that of the adsorbed complex. The path itself starts 0.32 eV above the latter, and no barrier between those two was calculated.", "eV": {"r²SCAN+rVV10": 1.12, "HSE06-D3(BJ)": 1.2, "rev-vdW-DF2": 1.08, "RPBE": 0.81, "ωB97M-V on a cluster": 1.31}, "agreement": "The slab's 3 methods with dispersion span 0.12 eV, or 11% of r²SCAN+rVV10's value.", "zero_point_term_to_add_eV": {"r²SCAN+rVV10": -0.11}}, {"quantity": "saddle's energy from the gas", "definition": "The energy of the saddle less that of the reactants apart. It's negative where the saddle lies below the gas's level.", "eV": {"r²SCAN+rVV10": 0.36, "HSE06-D3(BJ)": 0.5, "rev-vdW-DF2": 0.51, "RPBE": 1.38, "ωB97M-V on a cluster": 0.62}, "agreement": "The slab's 3 methods with dispersion agree on the sign, and span 0.15 eV, or 42% of r²SCAN+rVV10's value. RPBE, without dispersion, has the same sign as r²SCAN+rVV10.", "zero_point_term_to_add_eV": {"r²SCAN+rVV10": -0.08}}, {"quantity": "reverse barrier", "definition": "The energy of the saddle less that of the path's end.", "eV": {"r²SCAN+rVV10": 1.59, "HSE06-D3(BJ)": 1.59, "rev-vdW-DF2": 1.6, "RPBE": 1.77, "ωB97M-V on a cluster": 1.72}, "agreement": "The slab's 3 methods with dispersion span 0.01 eV, or 1% of r²SCAN+rVV10's value.", "zero_point_term_to_add_eV": {"r²SCAN+rVV10": -0.13}}, {"quantity": "largest rise", "definition": "Each method's own largest rise from one state to a later one, between the reactants and the products, among the states that it calculated. In r²SCAN+rVV10 it's from the adsorbed complex to the saddle.", "eV": {"r²SCAN+rVV10": 1.12, "HSE06-D3(BJ)": 1.2, "rev-vdW-DF2": 1.08, "RPBE": 1.38, "ωB97M-V on a cluster": 1.31}, "agreement": "The slab's 3 methods with dispersion span 0.12 eV, or 11% of r²SCAN+rVV10's value.", "zero_point_term_to_add_eV": {"r²SCAN+rVV10": -0.11}}, {"quantity": "adsorption energy", "definition": "The energy of the adsorbed complex less that of the reactants apart. It's negative where the gas binds, before it reacts. Only places near the reacting sites were searched.", "eV": {"r²SCAN+rVV10": -0.76, "HSE06-D3(BJ)": -0.7, "rev-vdW-DF2": -0.57, "RPBE": 0.58, "ωB97M-V on a cluster": -0.69}, "agreement": "The slab's 3 methods with dispersion agree on the sign, and span 0.19 eV, or 25% of r²SCAN+rVV10's value. RPBE, without dispersion, has the opposite sign to r²SCAN+rVV10.", "zero_point_term_to_add_eV": {"r²SCAN+rVV10": 0.03}}, {"quantity": "reaction energy", "definition": "The energy of the products apart less that of the reactants apart. It's negative where the step releases energy. The surface after was relaxed from this path's end, and may not be in its lowest form.", "eV": {"r²SCAN+rVV10": -1.14, "HSE06-D3(BJ)": -1.07, "rev-vdW-DF2": -1.09, "RPBE": -0.64, "ωB97M-V on a cluster": -1.04}, "agreement": "The slab's 3 methods with dispersion agree on the sign, and span 0.07 eV, or 6% of r²SCAN+rVV10's value. RPBE, without dispersion, has the same sign as r²SCAN+rVV10.", "zero_point_term_to_add_eV": {"r²SCAN+rVV10": 0.03}}, {"quantity": "reaction energy to the lowest product found", "definition": "The same equation's energy, to the lowest product found, which DFT relaxed from a form that this or a like step had reached. This case's series take this value. Its route or site, before it relaxed: with the OH and a silanol's O bridging the two Zn, that silanol having lost the H instead, from a like step's search in which the protons on and beside the graft were free to move. In it O105 is bonded to Si82, Zn112 and Zn115; O113 is bonded to H114, Zn112 and Zn115; Zn115 is bonded to O113, C117 and O105.", "eV": {"r²SCAN+rVV10": -2.04, "HSE06-D3(BJ)": -1.97, "rev-vdW-DF2": -1.77, "RPBE": -1.24}, "agreement": "The slab's 3 methods with dispersion agree on the sign, and span 0.27 eV, or 13% of r²SCAN+rVV10's value. RPBE, without dispersion, has the same sign as r²SCAN+rVV10."}, {"quantity": "reaction energy before anything leaves", "definition": "The energy of the path's end less that of the reactants apart.", "eV": {"r²SCAN+rVV10": -1.22, "HSE06-D3(BJ)": -1.09, "rev-vdW-DF2": -1.09, "RPBE": -0.38, "ωB97M-V on a cluster": -1.1}, "agreement": "The slab's 3 methods with dispersion agree on the sign, and span 0.13 eV, or 11% of r²SCAN+rVV10's value. RPBE, without dispersion, has the same sign as r²SCAN+rVV10.", "zero_point_term_to_add_eV": {"r²SCAN+rVV10": 0.06}}, {"quantity": "desorption energy of what leaves", "definition": "The energy of the products apart less that of the path's end. It includes the surface's relaxation afterwards, and no barrier to it was searched for.", "eV": {"r²SCAN+rVV10": 0.09, "HSE06-D3(BJ)": 0.02, "rev-vdW-DF2": 0.01, "RPBE": -0.26, "ωB97M-V on a cluster": 0.06}, "agreement": "The slab's 3 methods with dispersion agree on the sign, and span 0.08 eV. RPBE, without dispersion, has the opposite sign to r²SCAN+rVV10.", "zero_point_term_to_add_eV": {"r²SCAN+rVV10": -0.02}}], "rate_constants": {"about": "log₁₀ of rates in s⁻¹ over one saddle at one site, by harmonic transition-state theory. Each takes its method's energies, and r²SCAN+rVV10's quantum vibrations of the atoms that the zero-point terms cover, with those under 50 cm⁻¹ raised to that. The spread is that of the methods with dispersion. It isn't the whole error, since tunnelling, other paths, anharmonic motion and the other atoms' entropy are left out. None is given where a barrier is too low for the theory, or from a molecule that the method binds by under 3kT. They haven't been checked against measurements, and aren't rates of growth or etching.", "tables": [{"of": "From the gas over the saddle. It's for a free site and an ideal gas at 1 Torr, and holds while adsorbed molecules mostly desorb again. None is given where they would mostly fill the site.", "rates": [{"celsius": 100, "log10_per_second": {"r²SCAN+rVV10": -3.7, "HSE06-D3(BJ)": -5.6, "rev-vdW-DF2": -5.7, "RPBE": -17.5, "ωB97M-V on a cluster": -7.2}, "spread_in_decades": 3.5}, {"celsius": 200, "log10_per_second": {"r²SCAN+rVV10": -2.8, "HSE06-D3(BJ)": -4.2, "rev-vdW-DF2": -4.3, "RPBE": -13.6, "ωB97M-V on a cluster": -5.5}, "spread_in_decades": 2.7}, {"celsius": 300, "log10_per_second": {"r²SCAN+rVV10": -2.1, "HSE06-D3(BJ)": -3.3, "rev-vdW-DF2": -3.4, "RPBE": -11.1, "ωB97M-V on a cluster": -4.4}, "spread_in_decades": 2.3}, {"celsius": 400, "log10_per_second": {"r²SCAN+rVV10": -1.6, "HSE06-D3(BJ)": -2.7, "rev-vdW-DF2": -2.7, "RPBE": -9.3, "ωB97M-V on a cluster": -3.6}, "spread_in_decades": 2.0}]}, {"of": "From the adsorbed complex over the saddle. The molecule can desorb instead, so this doesn't rank gases by how readily they react.", "rates": [{"celsius": 100, "log10_per_second": {"r²SCAN+rVV10": -0.9, "HSE06-D3(BJ)": -2.0, "rev-vdW-DF2": -0.4, "RPBE": null, "ωB97M-V on a cluster": -3.5}, "spread_in_decades": 3.1}, {"celsius": 200, "log10_per_second": {"r²SCAN+rVV10": 2.0, "HSE06-D3(BJ)": 1.1, "rev-vdW-DF2": 2.4, "RPBE": null, "ωB97M-V on a cluster": 0.0}, "spread_in_decades": 2.4}, {"celsius": 300, "log10_per_second": {"r²SCAN+rVV10": 3.9, "HSE06-D3(BJ)": 3.2, "rev-vdW-DF2": 4.3, "RPBE": null, "ωB97M-V on a cluster": 2.2}, "spread_in_decades": 2.1}, {"celsius": 400, "log10_per_second": {"r²SCAN+rVV10": 5.2, "HSE06-D3(BJ)": 4.6, "rev-vdW-DF2": 5.5, "RPBE": null, "ωB97M-V on a cluster": 3.8}, "spread_in_decades": 1.7}]}]}, "notes": ["The search met a form of the surface 0.12 eV below the one that it began from, and energies count from the lower. A state that doesn't share that form may be too high by about as much.", "In the search for the lowest product the protons around the graft could move. So its bridging O usually keeps an H, with a neighbouring group having lost one instead, and the graft can gain a further bond to the surface. The equation shows neither.", "HSE06-D3(BJ)'s exact exchange is on VASP's coarser grid (PRECFOCK = Fast). "], "states": {"about": "All of these are r²SCAN+rVV10's, unless a key names another method. An atom's number is its place in the cell, and a bonded neighbour is any atom within about 1.3 times the sum of the covalent radii, which at a saddle can be a mere contact. Energies count from the surface before the step, with any arriving gas far away. An imaginary wavenumber is from DFT's curvature along a direction that the optimiser's model gave, so its size is roughly a lower limit. Stiff vibrations are the harmonic ones above 1300 cm⁻¹, of the atoms around the reacting bonds alone. A slab's gap and edges are those of the whole thin slab at its k-points, surface states and underside included, so they aren't the material's own. Where a molecule has no bound empty level, its LUMO is a state of its box. The dipole is the whole cell's, and is positive where its positive end is on top. Bader's charges are from VASP's smooth valence density, in basins that critic2 found, and in tests lay up to 0.23 e from those of our DFT code (about 6% of Si's, and 10% of H's). ", "in_order": [{"state": "the surface before the step", "is": "a minimum", "lengths_Å": {"O113–H114": 0.96}, "stiff_vibrations_per_cm": [3815], "bonded_neighbours_Å": {"O113": "H114 0.96, Zn112 1.82", "H114": "O113 0.96"}, "bader_charges_e": {"O113": -1.26, "H114": 0.64}, "gap_eV": {"r²SCAN+rVV10": 5.75, "HSE06-D3(BJ)": 6.88}, "band_edges_from_the_vacuum_eV": {"r²SCAN+rVV10": {"highest_filled": -7.56, "lowest_empty": -1.81}, "HSE06-D3(BJ)": {"highest_filled": -8.47, "lowest_empty": -1.59}}, "dipole_e_Å": 0.17}, {"state": "the arriving gas", "is": "a molecule of ZnC₄H₁₀", "lengths_Å": {"Zn115–C117": 1.93}, "bonded_neighbours_Å": {"Zn115": "C117 1.93, C124 1.93", "C117": "H121 1.10, H122 1.10, C116 1.53, Zn115 1.93"}, "bader_charges_e": {"Zn115": 0.74, "C117": -0.27}, "homo_lumo_gap_eV": {"r²SCAN+rVV10": 5.14, "HSE06-D3(BJ)": 5.56}}, {"state": "the adsorbed complex", "is": "a minimum off the path, the lowest that was found with the gas whole, which may lie at another site", "energy_eV": -0.76, "lengths_Å": {"Zn115–C117": 1.93, "Zn115–O87": 2.77, "H129–Zn112": 2.56}, "bonded_neighbours_Å": {"O87": "Si63 1.62, Si83 1.63", "Zn112": "O98 1.79, O113 1.82, O105 2.22", "Zn115": "C117 1.93, C124 1.95", "C117": "H121 1.10, H122 1.10, C116 1.53, Zn115 1.93", "H129": "C124 1.10"}, "bader_charges_e": {"O87": -1.62, "Zn112": 1.29, "Zn115": 0.76, "C117": -0.33, "H129": -0.07, "sum over the atoms from the gas": 0.02}, "gap_eV": {"r²SCAN+rVV10": 3.73, "HSE06-D3(BJ)": 4.5}, "dipole_e_Å": 0.1}, {"state": "the path's start", "is": "a minimum", "energy_eV": -0.44, "lengths_Å": {"H114–C117": 2.27, "Zn115–O113": 3.31, "O113–H114": 0.97, "Zn115–C117": 1.95}, "other_bonds_since_the_reactants": "O104–Zn112 formed, and O105–Zn112 parted"}, {"state": "the saddle", "is": "a saddle", "energy_eV": 0.36, "lengths_Å": {"H114–C117": 1.42, "Zn115–O113": 2.13, "O113–H114": 1.24, "Zn115–C117": 2.15}, "angles_deg": {"O113–H114–C117": 167, "Zn115–C117–H114": 55, "H114–O113–Zn115": 56, "C117–Zn115–O113": 76}, "imaginary_wavenumber_per_cm": 1241, "bonded_neighbours_Å": {"O113": "H114 1.24, Zn112 1.77, Zn115 2.13", "H114": "O113 1.24, Zn115 1.78", "Zn115": "H114 1.78, C124 1.94, C117 2.15, O113 2.13", "C117": "H122 1.10, H121 1.10, C116 1.53, Zn115 2.15"}, "bader_charges_e": {"O113": -1.21, "H114": 0.43, "Zn115": 0.94, "C117": -0.37}, "gap_eV": {"r²SCAN+rVV10": 4.03, "HSE06-D3(BJ)": 4.86}, "dipole_e_Å": -0.05, "other_bonds_since_the_reactants": "O105–Zn112 parted"}, {"state": "the path's end", "is": "a minimum", "energy_eV": -1.22, "lengths_Å": {"H114–C117": 1.09, "Zn115–O113": 1.79, "O113–H114": 3.2, "Zn115–C117": 3.18}, "bonded_neighbours_Å": {"O113": "Zn112 1.77, Zn115 1.79", "H114": "C117 1.09", "Zn115": "O113 1.79, C124 1.92, Zn112 2.93", "C117": "H122 1.09, H114 1.09, H121 1.09, C116 1.52"}, "bader_charges_e": {"O113": -1.18, "H114": 0.01, "Zn115": 0.93, "C117": 0.01}, "gap_eV": {"r²SCAN+rVV10": 4.87, "HSE06-D3(BJ)": 5.66}, "dipole_e_Å": 0.09, "other_bonds_since_the_reactants": "O105–Zn112 parted"}, {"state": "the surface after the step", "is": "a minimum", "lengths_Å": {"Zn115–O113": 1.78}, "bonded_neighbours_Å": {"O113": "Zn112 1.78, Zn115 1.78", "Zn115": "O113 1.78, C124 1.91"}, "bader_charges_e": {"O113": -1.2, "Zn115": 0.92}, "gap_eV": {"r²SCAN+rVV10": 4.93, "HSE06-D3(BJ)": 5.68}, "band_edges_from_the_vacuum_eV": {"r²SCAN+rVV10": {"highest_filled": -6.71, "lowest_empty": -1.78}, "HSE06-D3(BJ)": {"highest_filled": -7.21, "lowest_empty": -1.52}}, "dipole_e_Å": 0.02, "other_bonds_since_the_reactants": "O105–Zn112 parted"}, {"state": "the leaving gas", "is": "a molecule of C₂H₆", "lengths_Å": {"H114–C117": 1.09}, "bonded_neighbours_Å": {"H114": "C117 1.09", "C117": "H121 1.09, H122 1.09, H114 1.09, C116 1.52"}, "bader_charges_e": {"H114": -0.06, "C117": 0.1}, "homo_lumo_gap_eV": {"r²SCAN+rVV10": 8.34, "HSE06-D3(BJ)": 8.75}}]}, "structures": {"about": "Positions in Å of the reacting groups and the atoms that hold them, with the vacuum along +z. The slab is periodic in its plane, so two bonded atoms may be printed a cell apart. The minima and saddles are r²SCAN+rVV10's.", "the path's start": "Zn112 2.55 12.30 14.66; O113 2.77 13.76 15.71; H114 3.66 14.13 15.65; Zn115 5.98 13.17 16.26; C116 5.35 16.05 16.48; C117 5.77 14.95 15.51; H118 5.35 17.03 16.00; H119 4.35 15.88 16.89; H120 6.03 16.11 17.34; H121 6.77 15.17 15.11; H122 5.13 14.96 14.62; C123 6.22 10.19 16.41; C124 6.42 11.51 17.17; H125 6.75 10.18 15.45; H126 6.60 9.33 16.97; H127 5.16 9.98 16.23; H128 5.87 11.48 18.11; H129 7.48 11.60 17.46", "the saddle": "Zn112 2.29 12.34 14.68; O113 2.94 13.65 15.68; H114 3.98 14.26 15.38; Zn115 4.88 13.07 16.35; C116 5.05 16.13 16.34; C117 5.21 14.96 15.37; H118 5.63 17.00 16.03; H119 4.01 16.43 16.42; H120 5.38 15.86 17.35; H121 6.26 14.64 15.29; H122 4.97 15.27 14.34; C123 5.78 10.33 16.88; C124 5.52 11.69 17.55; H125 6.54 10.40 16.09; H126 6.14 9.59 17.60; H127 4.87 9.91 16.43; H128 4.78 11.58 18.35; H129 6.44 12.04 18.03", "the path's end": "Zn112 2.27 12.41 14.66; O113 3.04 13.65 15.66; H114 5.81 15.02 14.86; Zn115 4.41 12.95 16.59; C116 6.36 15.82 16.81; C117 6.64 14.97 15.58; H118 7.18 15.78 17.52; H119 6.21 16.87 16.53; H120 5.45 15.49 17.33; H121 6.80 13.92 15.83; H122 7.54 15.30 15.05; C123 6.55 11.05 16.97; C124 5.74 12.14 17.69; H125 7.05 11.43 16.08; H126 7.32 10.63 17.62; H127 5.91 10.22 16.66; H128 5.25 11.72 18.58; H129 6.41 12.93 18.05"}, "notes_on_the_results": {"doubts": ["One of the potential's lowest adsorbed complexes reacted as DFT relaxed it, by this step or another, so there may be a way with no barrier, or a deeper well before the saddle.", "The prepared hydroxide is metastable. "]}, "run_times": ["search for the lowest product with the learned potential PET-MAD and D3(BJ), 3 runs (119 to 129 atoms): 494 to 971 s each on 16 vCPUs (AMD EPYC).", "first guesses at the step's saddles with the learned potential PET-MAD and D3(BJ), 3 runs (119 to 129 atoms): 339 to 495 s each on 16 vCPUs (AMD EPYC).", "relaxations with a learned potential, and not DFT, 4 runs (114 to 129 atoms): 40 to 64 s each on one shared H100.", "checks of the proposed structures with the learned potential PET-MAD and D3(BJ), 4 runs (119 to 129 atoms): 46 to 350 s each on 8 vCPUs (AMD EPYC).", "search for the step's paths with the learned potential PET-MAD and D3(BJ) (129 atoms): 2,579 s on 16 vCPUs (AMD EPYC).", "searches for saddles and their ends with a learned potential, and not DFT, 3 runs (129 atoms): 29 to 206 s each on one shared H100.", "relaxations with the learned potential PET-MAD and D3(BJ), 2 runs (121 atoms): 75 to 98 s each on 16 vCPUs (Intel Xeon).", "single points of a molecule or a capped cluster in HSE06-D3(BJ), ωB97M-V, r²SCAN+rVV10, in a triple-zeta basis, in PySCF, 3 runs (8 to 17 atoms): 24 to 106 s each on 8 vCPUs (Intel Xeon).", "single points of a molecule or a capped cluster in HSE06-D3(BJ), ωB97M-V, r²SCAN+rVV10, in a triple-zeta basis, in PySCF, 4 runs (24 to 32 atoms): 187 to 422 s each on 16 vCPUs (AMD EPYC, Intel Xeon)."]}